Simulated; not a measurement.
{"formula": "CaAu2SiTe4", "space_group": "I222", "property": "band gap under pressure", "method": {"name": "r²SCAN+rVV10, from cells of slightly less and more volume with the shape and atoms relaxed, at 0 K", "program": "dft", "known_error": "In our tests of r²SCAN on nine mostly stiff crystals without moments, the gap's dE/d ln V was on average 1.0 eV from the measured one and its dE/dP 7 meV per GPa, though a soft crystal's error per GPa can be many times that."}, "notes": ["Its molecules, chains or layers are only weakly bound to one another, so the modulus, and any slope per GPa, is rough.", "The slopes leave out spin–orbit coupling, which can change them.", "The remaining notes are on the crystal's structure and ground state.", "Without spin–orbit coupling, a narrow gap in r²SCAN+rVV10 of a compound of Sb, Te, Hg or Tl can be too wide as well as too narrow."], "caution": "Some of these results are doubtful; see the notes after them.", "structure": {"cell": {"a": 7.111, "b": 7.618, "c": 9.038}, "sites": [["Ca", "2a", 0, 0, 0], ["Au", "4h", 0.5, 0.3025, 0], ["Si", "2d", 0, 0.5, 0], ["Te", "8k", 0.2022, 0.31, 0.1677]], "relaxed_in": "r²SCAN+rVV10", "starting_structure": "a calculated one from the Alexandria database"}, "values": {"gap_slope_with_pressure_meV_per_GPa": -291, "gap_slope_with_log_volume_eV": 6.55, "least_direct_gap_slope_with_log_volume_eV": 6.55, "hydrostatic_bulk_modulus_GPa": 22.5}, "ground_state": {"method": "r²SCAN+rVV10", "program": "dft", "energy_above_hull_meV_per_atom": 96, "band_gap_eV": 0.72, "band_gap_with_spin_orbit_eV": 0.7, "magnetic_order": "none"}, "notes_on_the_results": {"notes": ["With 2% less and more volume (steps of 0.02 in ln V), and the shape and atoms relaxed, the pressure changes by +0.48 and −0.41 GPa, which is a bulk modulus of 22.5 GPa. Each 1% of volume changes a by 0.03%, b by 0.22% and c by 0.76%.", "The r²SCAN+rVV10 gap changes by −134 meV when squeezed and by +128 meV when stretched, so dE/d ln V is 6.55 eV and dE/dP is −291.4 meV per GPa.", "The gap stays direct, so the least direct gap has nearly the same slope.", "Its elastic constants didn't settle whether the structure is mechanically stable, and these results are for it with its symmetry kept."]}, "run_times": {"this_property": ["r²SCAN+rVV10 relaxation in a fixed cell, 8 runs (8 atoms, 144 k-points): from 7 s (1 step) to 24 s (4 steps) on 16 vCPUs (AMD EPYC), summing to 99 s.", "r²SCAN+rVV10 single point with band energies, 3 runs (8 atoms, 96 k-points): from 20 s (bands at 35 k-points) to 21 s (bands at 37 k-points) on 4 vCPUs (AMD EPYC), summing to 61 s.", "Together these used 30 vCPU-minutes."]}}